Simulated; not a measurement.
{"formula": "Nd2Zr2O7", "space_group": "Fd-3m", "property": "sound speeds, the Debye temperature, and rough estimates of the thermal conductivity", "method": {"name": "Christoffel's equation for sound, starting from the crystal as relaxed in rVV10", "program": "VASP 6.6.1", "run_in": "rVV10", "by_quantity": ["Debye temperature, longitudinal speed of sound, transverse speed of sound: rVV10, from the elastic constants"], "in_general": "The elastic constants, from strained cells in the ground state's own method, give the speeds and the Debye temperature. Cahill's model gives the conductivity of a glass, and Slack's formula a rough one for the crystal, with no scattering calculated and the anharmonicity guessed from Poisson's ratio. In our test on 51 measured crystals, with r²SCAN's elastic constants, Slack's was typically off by a factor of 2.6, either way. The ground state's own program gives the stresses. Our own scripts fit the elastic constants to them, and apply the published formulas.", "caveats": ["Our PAW files hold the 4f electrons of Nd in the core, as those of a trivalent ion, so its 4f moments and levels are left out unless a method treats that shell by name."]}, "structure": {"origin_choice": 2, "cell": {"a": 10.805}, "sites": [["Nd", "16c", 0, 0, 0], ["Zr", "16d", 0.5, 0.5, 0.5], ["O", "8a", 0.125, 0.125, 0.125], ["O", "48f", 0.4156, 0.125, 0.125]], "relaxed_in": "rVV10", "starting_structure": "a measured one from the Crystallography Open Database"}, "values": {"longitudinal_sound_speed_of_a_polycrystal_in_km/s": 6.75, "shear_sound_speed_of_a_polycrystal_in_km/s": 3.77, "Debye_mean_of_the_sound_speeds_in_km/s": 4.2, "highest_sound_speed_in_any_direction_in_km/s": 6.76, "lowest_sound_speed_in_any_direction_in_km/s": 3.74, "acoustic_impedance_of_a_polycrystal_in_MRayl": 41.4, "Debye_temperature_from_the_elastic_constants_in_K": 515, "least_lattice_thermal_conductivity_at_300_K_by_Cahill's_model_in_W/(m_K)": 1.12, "lattice_thermal_conductivity_at_300_K_by_Slack's_formula_in_W/(m_K)": 9.1}, "notes_on_the_results": {"notes": ["Sound, from the elastic constants by VASP's rVV10: in a polycrystal 6.75 km/s lengthwise and 3.77 in shear, from a bulk modulus of 163 GPa, a shear modulus of 87.4 GPa and a density of 6.14 g/cm³. Its acoustic impedance is 41.4 MRayl.", "The three waves' speeds in km/s are 6.72, 3.80 and 3.80 along a. Over all directions they range from 3.74 to 6.76.", "Debye temperature: 515 K, from a mean speed of 4.20 km/s, which is over the single crystal's directions and weights the slowest waves most.", "Cahill's model gives 1.12 W/(m K) at 300 K for the conductivity that its lattice would have as a glass, which is roughly the least that it could have.", "Slack's formula gives 9.1 W/(m K) at 300 K, for 22 atoms in the primitive cell and a Grüneisen parameter of 1.61, which is only guessed from Poisson's ratio, 0.27. No scattering of phonons was calculated."]}, "run_times": {"this_calculation": ["The learned potential PET-OMat, finite-difference Hessian to precondition DFT's relaxation, 2 runs (22 atoms): 11 s each on 4 vCPUs (AMD EPYC).", "VASP, rVV10 relaxation in a fixed cell for the elastic constants, 2 runs (22 atoms, 4×4×4 k-mesh, 3 steps): 3.4 to 7.5 min each on 32 vCPUs (AMD EPYC).", "Together these used 5.8 vCPU-hours."]}}